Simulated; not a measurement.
{"formula": "MnNi2Ge3", "space_group": "Cmmm", "property": "electric field gradients and quadrupole couplings", "method": {"name": "r²SCAN", "program": "our DFT code", "known_error": "In our tests on 74 crystals, none a known magnet or with a U, 83 quadrupole couplings lay typically 10% from the measured ones, but small ones can be far off, and in four salts with nearly degenerate d orbitals Fe's Mössbauer splittings were mostly 1.6 to 3 times too large."}, "notes": ["The gradients are for atoms at rest. Vzz is the tensor's principal value of largest size. A coupling is the size of eQVzz/h, for the isotope's tabulated quadrupole moment Q (Stone, IAEA, INDC(NDS)-0833, 2021). A site's number counts its element's sites in the structure's order.", "The gradient at Ni is less sure than the known error says. In our repeats of gradients over 0.3 × 10²¹ V/m² that passed our other checks, our DFT code's and VASP's sizes differed by over a quarter at 17 of 48 sites of Ni and 12 of 44 of Ir, against 4% of all others.", "The gradients are those of the magnetic state, whose order, uneven filling of the orbitals or slight distortion can give a site a gradient or an asymmetry that the structure's symmetry forbids. Where it makes a site's atoms differ, the largest is given. An NQR line leaves out the hyperfine field of that order, which would split it.", "The remaining notes are on the crystal's structure and ground state.", "r²SCAN can give a metal moments that are too large, or that the real one lacks, and can choose the wrong order."], "caution": "Some of these results are doubtful; see the notes after them.", "values": {"sites": {"Mn": {"Vzz_1e21_V_per_m2": 4.08, "asymmetry": 0.84, "Vzz_axis": "along c", "isotope": "55Mn", "quadrupole_coupling_size_MHz": 32.6, "highest_NQR_line_MHz": 8.84}, "Ni": {"Vzz_1e21_V_per_m2": -2.4, "asymmetry": 0.58, "isotope": "61Ni", "quadrupole_coupling_size_MHz": 9.4, "highest_NQR_line_MHz": 4.96}, "Ge1": {"Vzz_1e21_V_per_m2": 21.3, "asymmetry": 0.74, "isotope": "73Ge", "quadrupole_coupling_size_MHz": 101, "highest_NQR_line_MHz": 16.0}, "Ge2": {"Vzz_1e21_V_per_m2": -14.5, "asymmetry": 0.13, "isotope": "73Ge", "quadrupole_coupling_size_MHz": 69.0, "highest_NQR_line_MHz": 11.5}}}, "structure": {"cell": {"a": 4.981, "b": 8.961, "c": 3.932}, "sites": [["Mn", "2a", 0, 0, 0], ["Ni", "4e", 0.25, 0.25, 0], ["Ge", "2b", 0.5, 0, 0], ["Ge", "4j", 0, 0.1738, 0.5]], "relaxed_in": "r²SCAN", "starting_structure": "a calculated one from the Open Quantum Materials Database"}, "ground_state": {"method": "r²SCAN", "program": "our DFT code", "energy_above_hull_meV_per_atom": 121, "magnetic_order": "antiferromagnetic"}, "notes_on_the_results": {"notes": ["By Löwdin's projections, Mn's d orbitals hold 5.82 electrons, and dxy + dx²−y² − (dxz + dyz)/2 − dz² is +0.08, with z along the axis of Vzz. These counts move charge from anions to cations, so they compare only between sites with like neighbours, and to about 0.03 electron. A positive imbalance makes Vzz more positive, but uneven p orbitals, which aren't counted, often outweigh it.", "At Ni, Ge1 and Ge2, a coarser mesh of k-points may change the gradient by up to a quarter, or by 0.04 × 10²¹ V/m² where it is small.", "Where the asymmetry is near 1, Vzz's sign and axis say little."]}, "run_times": {"this_property": ["Our DFT code, r²SCAN single point with electric field gradients, 2 runs (12 atoms, spin-polarised): 30 s (504 k-points) and 49 s (990 k-points) on 16 vCPUs (Intel Xeon).", "Our DFT code, r²SCAN single point (12 atoms, 504 k-points, spin-polarised): 19 s on 16 vCPUs (AMD EPYC).", "Together these used 26 vCPU-minutes."]}}